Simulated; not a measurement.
{"formula": "YAsS3", "space_group": "Ama2", "property": "dielectric response", "method": {"name": "r²SCAN perturbation theory for the field, and r²SCAN+rVV10 finite displacements for the vibrations, at 0 K", "program": "dft", "known_error": "In our tests against measurements, in r²SCAN, electronic permittivities of main-group and closed-shell compounds were typically 4% too high (65 crystals), and static ones under 20 were 4% off (85, mostly measured at room temperature)."}, "notes": ["The indices and the reflectance, at normal incidence, hold well below the gap and above the vibrations, and the polarisability is by Clausius and Mossotti's relation. A single permittivity is a mean over directions, and the single index and the reflectance follow from the mean electronic permittivity. The principal indices are listed lowest first, and the birefringence is their spread.", "Tensors have x along a and y in the plane of a and b, and a Born tensor is that of the atom at its site's listed position, with a row for each direction of the field. An element's sites are numbered in the structure's order.", "The listed frequencies are harmonic, at Γ and transverse, with each degenerate set given once. Stability away from Γ wasn't calculated.", "The static permittivity is for a cell that keeps its shape, so it leaves out any part from a piezoelectric strain.", "The remaining notes are on the crystal's structure and ground state.", "The gap in r²SCAN+rVV10 is typically 20 to 30% too narrow, by our tests."], "values": {"static_permittivity": 9.97, "electronic_permittivity": 5.82, "ionic_permittivity": 4.16, "refractive_index": 2.41, "principal_refractive_indices": [2.369, 2.421, 2.445], "birefringence": 0.077, "reflectance_below_the_gap": 0.171, "electronic_polarisability_Å3_per_formula_unit": 19.8, "static_permittivity_tensor": [[10.8, 0, 0], [0, 10.3, 0], [0, 0, 8.8]], "electronic_permittivity_tensor": [[5.61, 0, 0], [0, 5.98, 0], [0, 0, 5.86]], "born_charges_e": [{"site": "Y", "mean": 3.65, "tensor": [[3.9, -0.58, 0], [-0.69, 3.98, 0], [0, 0, 3.05]]}, {"site": "As", "mean": 2.26, "tensor": [[2.65, 0, 0], [0, 1.76, 1.2], [0, 1.02, 2.38]]}, {"site": "S1", "mean": -2.21, "tensor": [[-2.63, 0, 0], [0, -2.26, -1.03], [0, -1.57, -1.74]]}, {"site": "S2", "mean": -1.85, "tensor": [[-1.96, 0.53, -0.53], [0, -1.74, -0.99], [-0.38, -0.78, -1.85]]}], "infrared_active_frequencies_cm-1": [48, 63, 80, 85, 103, 116, 136, 149, 155, 170, 192, 208, 245, 283, 285, 287, 313, 316, 331, 369, 370], "permittivity_that_each_adds": [0.09, 0.05, 0.02, 0.06, 0.04, 0.01, 0.27, 0.55, 0.02, 0.16, 0.06, 0.02, 0.66, 0.22, 0.85, 0.7, 0.13, 0.02, 0.21, 0.02, 0.01], "other_optical_frequencies_cm-1": [65, 95, 124, 263, 284, 362], "highest_polar_longitudinal_frequency_cm-1": 374}, "structure": {"cell": {"a": 10.147, "b": 7.558, "c": 7.006}, "sites": [["Y", "4a", 0, 0, 0], ["As", "4b", 0.25, 0.1793, 0.3726], ["S", "4b", 0.25, 0.3858, 0.6089], ["S", "8c", 0.0794, 0.2913, 0.2028]], "relaxed_in": "r²SCAN+rVV10", "starting_structure": "a calculated one from the Alexandria database"}, "ground_state": {"method": "r²SCAN+rVV10", "program": "dft", "energy_above_hull_meV_per_atom": 82, "magnetic_order": "none"}, "notes_on_the_results": {"notes": ["Of the 4.16 that the ions add to the mean permittivity, 0.85 comes from the vibration at 285 cm⁻¹ (kinetic energy 73% S, 15% As and 13% Y), 0.70 from that at 287 cm⁻¹ (73% S, 14% Y and 12% As) and 0.66 from that at 245 cm⁻¹ (82% S and 16% Y). The lowest vibration that adds 0.1 or more is at 136 cm⁻¹ (41% As, 38% Y and 20% S), and adds 0.27. The polar vibrations' mean frequency, weighted by what each adds and taken over inverse squares, is 191 cm⁻¹. That leaves out those under 63 cm⁻¹, which together add only 0.09.", "The lowest optical vibration's kinetic energy is 45% Y and 45% S, and the highest one's 78% S and 21% As."]}, "run_times": {"this_property": ["r²SCAN+rVV10 finite-difference Γ-point phonons with their ground state (10 atoms, 72 k-points): 60 s on 16 vCPUs (AMD EPYC).", "r²SCAN DFPT permittivity and Born charges with their ground state (10 atoms, 72 k-points, further k-points of its own for the field's response): 30 s on 16 vCPUs (AMD EPYC).", "Together these used 24 vCPU-minutes."]}}